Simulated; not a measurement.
{"series": "The residual resistivity of Rh (fcc) with C between the sites", "what_changes": "their number", "about": "These values are gathered from the members' own records, and the series may have further members that aren't given here. A pair of members is compared in the methods that have both. The methods disagree on it if two put it in opposite orders, each by more than any stated margin, and it's otherwise too close to tell if one is within that margin. Signs are counted likewise. A percentage is null where the mean size is within the margin. Agreement between methods doesn't show that they're right.", "quantities": [{"quantity": "the residual resistivity, in µΩ·cm", "methods_and_checks": ["The Kubo–Greenwood formula on plane-wave DFT in VASP, with our own extrapolation from an added scattering rate η to none, in three random supercells of about 200 sites, with their atoms at rest after relaxations by a learned potential and then PBEsol. That potential alone chose the place between the sites. The cells' scatter leaves a value unsure by several per cent or more, in all the methods alike, so close members' order is unsure. We didn't calculate whether a crystal would hold so much disorder. We compared about 680 of our results with about 3 defects for each 100 sites, in PBEsol, with the dilute limit by another method and program, which they needn't match exactly. In hosts with ample carriers, about 530 defects with no spin gave a median of 0.99 times that limit, with four fifths between 0.78 and 1.22 times, and all between 0.3 and 2.5. Another 70 weak scatterers, whose limit is under 5 µΩ·cm, gave 0.8 to 2.3 times, and 34 that were run with spin 0.2 to 1.9. In semimetals and other hosts with few carriers, 46 gave 0.1 to 3.3 times. That leaves out the cases that we call unresolved and ten whose guests lay in another place, and no larger amount was compared. The functionals share these errors, so their spread is no bound on them. This method narrowly passed its lab check on crystals. r²SCAN (or PBEsol, for three with moments) was off by a factor of 1.32 on average, where our limit for passing is 1.35, against the measured residual resistivities of 21 crystals with 2 to 26% of vacancies or solutes. It gave 0.6 to 1.3 times the measured value, but 3.5 times for one nitride whose perfect crystal is unstable. It put in the right order all ten pairs that differ only in amount, and whose measured values differ by over 20%. None had interstitials or exchanged atoms, and none was of NiAl, TiN, Ru, Mo, Rh or Ir."], "members": [{"member": "2.9 for each 100 of all its sites", "r²SCAN": 5.1, "PBEsol": 5.3, "LDA": 5.3}, {"member": "5.8 for each 100 of all its sites", "r²SCAN": 9.0, "PBEsol": 9.3, "LDA": 9.3}, {"member": "12.0 for each 100 of all its sites", "r²SCAN": 18.0, "PBEsol": 18.2, "LDA": 18.2}], "agreement": {"margin": 2.0, "all methods": {"on_each_member's_sign": {"agree": 3, "disagree": 0}, "on_each_pair's_order": {"agree": 3, "disagree": 0}}, "PBEsol against r²SCAN": {"on_each_member's_sign": {"agree": 3, "disagree": 0}, "on_each_pair's_order": {"agree": 3, "disagree": 0}, "mean_difference": 0.233, "mean_absolute_difference_as_percent_of_the_mean_size": 2.2, "mean_absolute_difference_in_changes_between_members_as_percent_of_their_mean_size": 0.8}, "LDA against r²SCAN": {"on_each_member's_sign": {"agree": 3, "disagree": 0}, "on_each_pair's_order": {"agree": 3, "disagree": 0}, "mean_difference": 0.233, "mean_absolute_difference_as_percent_of_the_mean_size": 2.2, "mean_absolute_difference_in_changes_between_members_as_percent_of_their_mean_size": 0.8}}}]}